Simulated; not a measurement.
{"formula": "IrSi3As2", "space_group": "P1", "property": "spin–orbit splittings at the band edges", "method": {"name": "r²SCAN with spin–orbit coupling", "program": "dft", "known_error": "In our tests on 11 semiconductors with no atom heavier than tellurium, r²SCAN's split-off energies were typically 5% under the measured ones (in Carrier and Wei, arXiv:cond-mat/0403409), while its gaps are usually too narrow, and its spin splittings have had only one test against measurement (Sakano et al., arXiv:1205.3005)."}, "notes": ["The bands, and so the gap, were made self-consistent with spin–orbit coupling, with no atom moved.", "Coordinates of k are in the reciprocal axes of the conventional cell."], "values": {"r²SCAN_gap_without_the_coupling_eV": 0.64, "r²SCAN_gap_with_the_coupling_eV": 0.62, "valence_top_at": "near k = (0.33, −0.6, 0.23)", "conduction_bottom_at": "near k = (−0.01, 0.01, 0.01)", "valence_spin_splitting_meV": 38, "conduction_spin_splitting_meV": 7, "conduction_spin_splitting_coefficient_α_eV_Å": 0.27}, "structure": {"cell": {"a": 5.238, "b": 5.674, "c": 7.8, "alpha": 95.21, "beta": 93.18, "gamma": 109.23}, "sites": [["Ir", "1a", 0, 0, 0], ["Ir", "1a", 0.1196, 0.2443, 0.3828], ["Si", "1a", 0.1813, 0.7379, 0.8231], ["Si", "1a", 0.3413, 0.0176, 0.2135], ["Si", "1a", 0.4602, 0.2862, 0.6214], ["Si", "1a", 0.7108, 0.6155, 0.0764], ["Si", "1a", 0.7798, 0.2522, 0.1608], ["Si", "1a", 0.8189, 0.8866, 0.481], ["As", "1a", 0.3138, 0.3953, 0.891], ["As", "1a", 0.428, 0.6596, 0.2976], ["As", "1a", 0.6249, 0.975, 0.7415], ["As", "1a", 0.9145, 0.5299, 0.5617]], "relaxed_in": "r²SCAN", "starting_structure": "a calculated one from the Alexandria database"}, "ground_state": {"method": "r²SCAN", "program": "dft", "energy_above_hull_meV_per_atom": 75, "magnetic_order": "none"}, "notes_on_the_results": {"notes": ["Without the coupling, neither edge is a threefold level that lies clear of the other bands, so no split-off energy is given.", "Spins at the valence edge: the band's two branches lie 38 meV apart, with their spins roughly along [1 1 3]. The edge is a valley away from the k-points at which time reversal makes them meet, so it has no linear coefficient. Of such points the band comes nearest to the edge at the zone-boundary point k = (0.5, −0.5, 0), 252 meV lower, near which its branches part by 2αk, with α of 0.21 eV Å roughly along [3 1 1], 0.08 roughly along [2 1 −3], and next to nothing at right angles to both.", "Spins at the conduction edge: the band's two branches lie 6.6 meV apart. The edge lies 0.017 Å⁻¹ from Γ, where time reversal makes them meet, and 1.3 meV lower than the band there. Near Γ they part by 2αk, with a linear coefficient α of 0.27 eV Å roughly along [1 3 2], 0.08 roughly along [3 2 −1], and next to nothing at right angles to both. The edge's offset is partly in a direction with less splitting, and parts the levels only as 0.012 Å⁻¹ would at the largest α. The spins keep mostly to one axis, roughly along [1 3 0]. Their component along it makes up 92% of their squared length, with each direction of k weighted by its splitting squared. Rashba's pattern makes up 53% of the spins' squared length, with the same weights.", "The remaining notes are on the crystal's structure and ground state.", "At its size, the gap in r²SCAN is typically 20 to 40% too narrow, by our tests, and can be under half the real one."]}, "run_times": {"this_property": ["r²SCAN+SOC single point with band energies (12 atoms, 75 k-points, with a search for the band edges over many further k-points): 48 s on 16 vCPUs (AMD EPYC)."]}}